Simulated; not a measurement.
{"series": "Permittivity and gap: rock-salt MgO with n times 1 Be for Mg, with its cations in a quasi-random order, as a (001) film at +1% biaxial strain", "what_changes": "the share", "about": "These values are gathered from the members' own records, and the series may have further members that aren't given here. A pair of members is compared in the methods that have both. The methods disagree on it if two put it in opposite orders, each by more than any stated margin, and it's otherwise too close to tell if one is within that margin. Signs are counted likewise. A percentage is null where the mean size is within the margin. Agreement between methods doesn't show that they're right.", "quantities": [{"quantity": "1000 over the static permittivity normal to the film", "methods_and_checks": [{"for": ["n = 0"], "about": "DFT in VASP at 0 K, in small ordered cells, from structures that the learned potential PET-MAD proposed. Each functional has its own relaxations. Of the checks against measurements that bear on such cells, r²SCAN+rVV10 passed 2 and missed 1, as the members' records say. Measured films of about Mg₁₃Be₃O₁₆ have a permittivity of 18 (Lee and others), nearly twice MgO's, which this method misses: r²SCAN+rVV10 gives about 9.6, against MgO's 9.5."}, {"for": ["n = 1 in 16 formula units, Mg₁₅BeO₁₆", "n = 2 in 16 formula units, Mg₁₄Be₂O₁₆", "n = 4 in 16 formula units, Mg₁₂Be₄O₁₆"], "about": "DFT in VASP at 0 K, in small ordered cells, from structures that the learned potential PET-MAD proposed. Each functional has its own relaxations. Of the checks against measurements that bear on such cells, r²SCAN+rVV10 passed 2 and missed 2, as the members' records say. It missed the check of changes with doping and alloying. A doped cell is one arrangement in one shape of cell, either of which can decide the sign of a change. Measured films of about Mg₁₃Be₃O₁₆ have a permittivity of 18 (Lee and others), nearly twice MgO's, which this method misses: r²SCAN+rVV10 gives about 9.6, against MgO's 9.5."}], "members": [{"member": "n = 0", "r²SCAN+rVV10": 115.2, "PBEsol": 108.3, "LDA": 115.6}, {"member": "n = 1 in 16 formula units, Mg₁₅BeO₁₆", "note": "By formal charges, its ions' shifts give a polarisation in µC/cm² of 11.9 in r²SCAN+rVV10, 11.6 in PBEsol and 11.2 in the LDA.", "r²SCAN+rVV10": 109.8, "PBEsol": 103.1, "LDA": 107.6}, {"member": "n = 2 in 16 formula units, Mg₁₄Be₂O₁₆", "note": "By formal charges, its ions' shifts give a polarisation in µC/cm² of 20 in r²SCAN+rVV10, 19.6 in PBEsol and 19.2 in the LDA.", "r²SCAN+rVV10": 113.3, "PBEsol": 106.5, "LDA": 111.3}, {"member": "n = 4 in 16 formula units, Mg₁₂Be₄O₁₆", "note": "As the cell repeats, its added Be atoms form endless rows of sites under 4 Å apart. By formal charges, its ions' shifts give a polarisation in µC/cm² of 52.5 in r²SCAN+rVV10, 51.4 in PBEsol and 50.8 in the LDA.", "r²SCAN+rVV10": 108.1, "PBEsol": 101.8, "LDA": 106.7}], "agreement": {"margin": 0.8, "all methods": {"on_each_member's_sign": {"agree": 4, "disagree": 0}, "on_each_pair's_order": {"agree": 6, "disagree": 0}}, "PBEsol against r²SCAN+rVV10": {"on_each_member's_sign": {"agree": 4, "disagree": 0}, "on_each_pair's_order": {"agree": 6, "disagree": 0}, "mean_difference": -6.68, "mean_absolute_difference_as_percent_of_the_mean_size": 6.0, "mean_absolute_difference_in_changes_between_members_as_percent_of_their_mean_size": 7.7}, "LDA against r²SCAN+rVV10": {"on_each_member's_sign": {"agree": 4, "disagree": 0}, "on_each_pair's_order": {"agree": 6, "disagree": 0}, "mean_difference": -1.3, "mean_absolute_difference_as_percent_of_the_mean_size": 1.3, "mean_absolute_difference_in_changes_between_members_as_percent_of_their_mean_size": 33.9}}}, {"quantity": "1000 over the mean static permittivity", "methods_and_checks": [{"for": ["n = 0"], "about": "DFT in VASP at 0 K, in small ordered cells, from structures that the learned potential PET-MAD proposed. Each functional has its own relaxations. Of the checks against measurements that bear on such cells, r²SCAN+rVV10 passed 2 and missed 1, as the members' records say. Measured films of about Mg₁₃Be₃O₁₆ have a permittivity of 18 (Lee and others), nearly twice MgO's, which this method misses: r²SCAN+rVV10 gives about 9.6, against MgO's 9.5."}, {"for": ["n = 1 in 16 formula units, Mg₁₅BeO₁₆", "n = 2 in 16 formula units, Mg₁₄Be₂O₁₆", "n = 4 in 16 formula units, Mg₁₂Be₄O₁₆"], "about": "DFT in VASP at 0 K, in small ordered cells, from structures that the learned potential PET-MAD proposed. Each functional has its own relaxations. Of the checks against measurements that bear on such cells, r²SCAN+rVV10 passed 2 and missed 2, as the members' records say. It missed the check of changes with doping and alloying. A doped cell is one arrangement in one shape of cell, either of which can decide the sign of a change. Measured films of about Mg₁₃Be₃O₁₆ have a permittivity of 18 (Lee and others), nearly twice MgO's, which this method misses: r²SCAN+rVV10 gives about 9.6, against MgO's 9.5."}], "members": [{"member": "n = 0", "r²SCAN+rVV10": 100.7, "PBEsol": 93.8, "LDA": 100.9}, {"member": "n = 1 in 16 formula units, Mg₁₅BeO₁₆", "note": "By formal charges, its ions' shifts give a polarisation in µC/cm² of 11.9 in r²SCAN+rVV10, 11.6 in PBEsol and 11.2 in the LDA.", "r²SCAN+rVV10": 98.7, "PBEsol": 92.3, "LDA": 97.7}, {"member": "n = 2 in 16 formula units, Mg₁₄Be₂O₁₆", "note": "By formal charges, its ions' shifts give a polarisation in µC/cm² of 20 in r²SCAN+rVV10, 19.6 in PBEsol and 19.2 in the LDA.", "r²SCAN+rVV10": 100.1, "PBEsol": 94.0, "LDA": 99.4}, {"member": "n = 4 in 16 formula units, Mg₁₂Be₄O₁₆", "note": "As the cell repeats, its added Be atoms form endless rows of sites under 4 Å apart. By formal charges, its ions' shifts give a polarisation in µC/cm² of 52.5 in r²SCAN+rVV10, 51.4 in PBEsol and 50.8 in the LDA.", "r²SCAN+rVV10": 102.2, "PBEsol": 96.2, "LDA": 100.8}], "agreement": {"margin": 0.8, "all methods": {"on_each_member's_sign": {"agree": 4, "disagree": 0}, "on_each_pair's_order": {"agree": 4, "disagree": 0, "too_close_to_tell": 2}}, "PBEsol against r²SCAN+rVV10": {"on_each_member's_sign": {"agree": 4, "disagree": 0}, "on_each_pair's_order": {"agree": 5, "disagree": 0, "too_close_to_tell": 1}, "mean_difference": -6.35, "mean_absolute_difference_as_percent_of_the_mean_size": 6.3, "mean_absolute_difference_in_changes_between_members_as_percent_of_their_mean_size": 27.0}, "LDA against r²SCAN+rVV10": {"on_each_member's_sign": {"agree": 4, "disagree": 0}, "on_each_pair's_order": {"agree": 4, "disagree": 0, "too_close_to_tell": 2}, "mean_difference": -0.725, "mean_absolute_difference_as_percent_of_the_mean_size": 0.8, "mean_absolute_difference_in_changes_between_members_as_percent_of_their_mean_size": 45.9}}}, {"quantity": "the permittivity between fields of ±1 MV/cm normal to the film", "methods_and_checks": [{"for": ["n = 0"], "about": "DFT in VASP at 0 K, in small ordered cells, from structures that the learned potential PET-MAD proposed. Each functional has its own relaxations. For such cells it has no check against measurements."}, {"for": ["n = 1 in 16 formula units, Mg₁₅BeO₁₆", "n = 2 in 16 formula units, Mg₁₄Be₂O₁₆", "n = 4 in 16 formula units, Mg₁₂Be₄O₁₆"], "about": "DFT in VASP at 0 K, in small ordered cells, from structures that the learned potential PET-MAD proposed. Each functional has its own relaxations. For such cells it has no check against measurements. A doped cell is one arrangement in one shape of cell, either of which can decide the sign of a change."}], "members": [{"member": "n = 0", "r²SCAN+rVV10": 8.69, "PBEsol": 9.23, "LDA": 8.63}, {"member": "n = 1 in 16 formula units, Mg₁₅BeO₁₆", "r²SCAN+rVV10": 9.13, "PBEsol": 9.71, "LDA": 9.3}, {"member": "n = 2 in 16 formula units, Mg₁₄Be₂O₁₆", "r²SCAN+rVV10": 8.83, "PBEsol": 9.38, "LDA": 8.97}, {"member": "n = 4 in 16 formula units, Mg₁₂Be₄O₁₆", "note": "As the cell repeats, its added Be atoms form endless rows of sites under 4 Å apart.", "r²SCAN+rVV10": 9.25, "PBEsol": 9.83, "LDA": 9.37}], "agreement": {"margin": 0.3, "all methods": {"on_each_member's_sign": {"agree": 4, "disagree": 0}, "on_each_pair's_order": {"agree": 3, "disagree": 0, "too_close_to_tell": 3}}, "PBEsol against r²SCAN+rVV10": {"on_each_member's_sign": {"agree": 4, "disagree": 0}, "on_each_pair's_order": {"agree": 3, "disagree": 0, "too_close_to_tell": 3}, "mean_difference": 0.563, "mean_absolute_difference_as_percent_of_the_mean_size": 6.3, "mean_absolute_difference_in_changes_between_members_as_percent_of_their_mean_size": 7.6}, "LDA against r²SCAN+rVV10": {"on_each_member's_sign": {"agree": 4, "disagree": 0}, "on_each_pair's_order": {"agree": 3, "disagree": 0, "too_close_to_tell": 3}, "mean_difference": 0.0925, "mean_absolute_difference_as_percent_of_the_mean_size": 1.4, "mean_absolute_difference_in_changes_between_members_as_percent_of_their_mean_size": 35.9}}}, {"quantity": "the gap, in eV", "methods_and_checks": [{"for": ["n = 0"], "about": "DFT in VASP at 0 K, in small ordered cells, from structures that the learned potential PET-MAD proposed. Each functional has its own relaxations, but for the hybrids and any G₀W₀, which are on the r²SCAN+rVV10 structures. Of the checks against measurements that bear on such cells, HSE06 passed 1 and missed none, as the members' records say."}, {"for": ["n = 1 in 16 formula units, Mg₁₅BeO₁₆", "n = 2 in 16 formula units, Mg₁₄Be₂O₁₆", "n = 4 in 16 formula units, Mg₁₂Be₄O₁₆"], "about": "DFT in VASP at 0 K, in small ordered cells, from structures that the learned potential PET-MAD proposed. Each functional has its own relaxations, but for the hybrids and any G₀W₀, which are on the r²SCAN+rVV10 structures. Of the checks against measurements that bear on such cells, HSE06 passed 1 and missed none, as the members' records say. A doped cell is one arrangement in one shape of cell, either of which can decide the sign of a change."}], "members": [{"member": "n = 0", "r²SCAN+rVV10": 5.59, "PBEsol": 4.5, "LDA": 4.89, "HSE06": 6.49, "dielectric-dependent hybrid": 7.91}, {"member": "n = 1 in 16 formula units, Mg₁₅BeO₁₆", "r²SCAN+rVV10": 5.45, "PBEsol": 4.4, "LDA": 4.79, "HSE06": 6.37, "dielectric-dependent hybrid": 7.76}, {"member": "n = 2 in 16 formula units, Mg₁₄Be₂O₁₆", "r²SCAN+rVV10": 5.38, "PBEsol": 4.35, "LDA": 4.72, "HSE06": 6.31, "dielectric-dependent hybrid": 7.7}, {"member": "n = 4 in 16 formula units, Mg₁₂Be₄O₁₆", "note": "As the cell repeats, its added Be atoms form endless rows of sites under 4 Å apart.", "r²SCAN+rVV10": 5.43, "PBEsol": 4.43, "LDA": 4.77, "HSE06": 6.4, "dielectric-dependent hybrid": 7.81}], "agreement": {"margin": 0.02, "all methods": {"on_each_member's_sign": {"agree": 4, "disagree": 0}, "on_each_pair's_order": {"agree": 5, "disagree": 0, "too_close_to_tell": 1}}, "PBEsol against r²SCAN+rVV10": {"on_each_member's_sign": {"agree": 4, "disagree": 0}, "on_each_pair's_order": {"agree": 5, "disagree": 0, "too_close_to_tell": 1}, "mean_difference": -1.04, "mean_absolute_difference_as_percent_of_the_mean_size": 19.1, "mean_absolute_difference_in_changes_between_members_as_percent_of_their_mean_size": 44.6}, "LDA against r²SCAN+rVV10": {"on_each_member's_sign": {"agree": 4, "disagree": 0}, "on_each_pair's_order": {"agree": 5, "disagree": 0, "too_close_to_tell": 1}, "mean_difference": -0.67, "mean_absolute_difference_as_percent_of_the_mean_size": 12.3, "mean_absolute_difference_in_changes_between_members_as_percent_of_their_mean_size": 18.5}, "HSE06 against r²SCAN+rVV10": {"on_each_member's_sign": {"agree": 4, "disagree": 0}, "on_each_pair's_order": {"agree": 5, "disagree": 0, "too_close_to_tell": 1}, "mean_difference": 0.93, "mean_absolute_difference_as_percent_of_the_mean_size": 17.0, "mean_absolute_difference_in_changes_between_members_as_percent_of_their_mean_size": 33.8}, "dielectric-dependent hybrid against r²SCAN+rVV10": {"on_each_member's_sign": {"agree": 4, "disagree": 0}, "on_each_pair's_order": {"agree": 5, "disagree": 0, "too_close_to_tell": 1}, "mean_difference": 2.33, "mean_absolute_difference_as_percent_of_the_mean_size": 42.7, "mean_absolute_difference_in_changes_between_members_as_percent_of_their_mean_size": 32.3}}}]}